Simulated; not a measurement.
{"formula": "KY2AgS4", "space_group": "Cmcm", "property": "Bader charges", "method": {"name": "r²SCAN, with Bader's analysis of the density", "program": "our DFT code", "known_error": "In our tests on over 100 crystals, our DFT code's and VASP's mean charges of an element differed by 0.01 e in the median, and by about 0.3 e at most, in perchlorates, where our DFT code's match a calculation with all the electrons."}, "notes": ["Sites are numbered by element in the order of the structure's list, and are given only where an element's atoms differ by 0.05 e or more.", "A Bader charge is not an oxidation state: in a salt it's usually smaller, and in an alloy it also counts how the atoms share the space.", "Our own script averages the atoms' charges, and gives any maximum of the density on a bond between two like atoms of a non-metal or metalloid to those atoms.", "The remaining notes are on the crystal's structure and ground state.", "r²SCAN puts Cu's and Ag's filled d levels too high, so such a compound's gap is typically 0.6 to 1.1 eV too narrow, and can close."], "structure": {"cell": {"a": 4.038, "b": 13.43, "c": 14.152}, "sites": [["K", "4c", 0, 0.1165, 0.25], ["Ag", "4c", 0, 0.8365, 0.25], ["Y", "8f", 0, 0.3678, 0.0651], ["S", "4a", 0, 0, 0], ["S", "4c", 0, 0.4443, 0.25], ["S", "8f", 0, 0.2648, 0.6024]], "relaxed_in": "r²SCAN", "starting_structure": "a calculated one, made by putting other elements into a structure from the Materials Project or the Crystallography Open Database and relaxing it with the learned potential PET-OMat"}, "values": {"mean_charges_e": {"K": 0.83, "Ag": 0.26, "Y": 2.04, "S": -1.29}, "charges_of_unlike_sites_e": {"S1": -1.43, "S2": -1.16, "S3": -1.29}, "mean_basin_volumes_Å3": {"K": 20.2, "Ag": 19.4, "Y": 14.8, "S": 30.7}}, "ground_state": {"method": "r²SCAN", "program": "our DFT code", "energy_above_hull_meV_per_atom": 26, "magnetic_order": "none"}, "run_times": {"this_property": ["Our DFT code, r²SCAN single point with Bader charges (16 atoms, 96 k-points): 41 s on 4 vCPUs (Intel Xeon)."]}}